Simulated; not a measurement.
{"series": "Wet etching by H₂O₂, keeping its O–O bond, with 3 further water molecules: Si–OSi(OH)₃, with OH or F on the centre", "what_changes": "the number of F groups on the centre", "about": "These values are gathered from the members' own records, and the series may have further members that aren't given here. A pair of members is compared in the methods that have both. The methods disagree on it if two put it in opposite orders, each by more than any stated margin, and it's otherwise too close to tell if one is within that margin. Signs are counted likewise. A percentage is null where the mean size is within the margin. Agreement between methods doesn't show that they're right.", "quantities": [{"quantity": "the free-energy barrier at 25 °C, in kJ/mol, as the largest rise from the separate reactants, their complex or an intermediate", "methods_and_checks": ["Each cluster is a free molecule, whose name gives the bond that breaks after a dash, or as atoms 1 and 2 of its SMILES, and one step's rate isn't a film's etch rate. The functionals' values are def2-TZVPD single points by PySCF 2.15.1, in SMD water unless another continuum is named, on B3LYP-D4's structures, which a learned potential proposed, and with B3LYP-D4's vibrations. Any CCSD(T) is Psi4 1.11's DLPNO, with MP2's correction to the basis limit and ωB97M-V's solvation. The separate reactants are the cluster alone, and the etchant with its waters, each at 1 mol/L but for water, which is pure. Every method's barrier is along the path whose top is the lowest found by ωB97M-V, though it may start from a minimum beside that path, and every method's highest free energy is on that same path, which needn't be the lowest by the other methods. These calculations missed their check against measurements. ωB97M-V's barriers are 13 kJ/mol (17%) off on average for molecules in water, and order 49 of 53 clearly different pairs rightly, but its differences are about as far off as the measured ones are large. Against films' etch rates it's 27 kJ/mol (30%) off for Si, Ge and their compounds, and 44 (54%) too low for metals' oxides. It orders only 24 of 35 clear pairs of films rightly, and wrongly makes nitride faster than silica in dilute HF, and Ge slower than Si in H₂O₂."], "members": [{"member": "Si(OH)₃–OSi(OH)₃", "note": "Associative.", "ωB97M-V": 75.2, "PBE0-D3(BJ)": 76.8, "r²SCAN-D4": 68.7, "LC-ωPBE-D3(BJ)": 80.9, "ωB97M-V in C-PCM": 77.0}, {"member": "Si(OH)₂F–OSi(OH)₃", "note": "Associative.", "ωB97M-V": 75.7, "PBE0-D3(BJ)": 77.8, "r²SCAN-D4": 69.8, "LC-ωPBE-D3(BJ)": 82.4, "ωB97M-V in C-PCM": 73.6}, {"member": "SiF₃–OSi(OH)₃", "note": "Associative.", "ωB97M-V": 56.1, "PBE0-D3(BJ)": 59.6, "r²SCAN-D4": 44.9, "LC-ωPBE-D3(BJ)": 59.0, "ωB97M-V in C-PCM": 64.6}], "agreement": {"margin": 4.0, "all methods": {"on_each_member's_sign": {"agree": 3, "disagree": 0}, "on_each_pair's_order": {"agree": 2, "disagree": 0, "too_close_to_tell": 1}}, "PBE0-D3(BJ) against ωB97M-V": {"on_each_member's_sign": {"agree": 3, "disagree": 0}, "on_each_pair's_order": {"agree": 2, "disagree": 0, "too_close_to_tell": 1}, "mean_difference": 2.4, "mean_absolute_difference_as_percent_of_the_mean_size": 3.5, "mean_absolute_difference_in_changes_between_members_as_percent_of_their_mean_size": 9.7}, "r²SCAN-D4 against ωB97M-V": {"on_each_member's_sign": {"agree": 3, "disagree": 0}, "on_each_pair's_order": {"agree": 2, "disagree": 0, "too_close_to_tell": 1}, "mean_difference": -7.87, "mean_absolute_difference_as_percent_of_the_mean_size": 11.4, "mean_absolute_difference_in_changes_between_members_as_percent_of_their_mean_size": 27.0}, "LC-ωPBE-D3(BJ) against ωB97M-V": {"on_each_member's_sign": {"agree": 3, "disagree": 0}, "on_each_pair's_order": {"agree": 2, "disagree": 0, "too_close_to_tell": 1}, "mean_difference": 5.1, "mean_absolute_difference_as_percent_of_the_mean_size": 7.4, "mean_absolute_difference_in_changes_between_members_as_percent_of_their_mean_size": 19.4}, "ωB97M-V in C-PCM against ωB97M-V": {"on_each_member's_sign": {"agree": 3, "disagree": 0}, "on_each_pair's_order": {"agree": 2, "disagree": 0, "too_close_to_tell": 1}, "mean_difference": 2.73, "mean_absolute_difference_as_percent_of_the_mean_size": 6.0, "mean_absolute_difference_in_changes_between_members_as_percent_of_their_mean_size": 54.1}}}, {"quantity": "the path's highest free energy above the separate reactants at 25 °C, in kJ/mol", "methods_and_checks": ["Each cluster is a free molecule, whose name gives the bond that breaks after a dash, or as atoms 1 and 2 of its SMILES, and one step's rate isn't a film's etch rate. The functionals' values are def2-TZVPD single points by PySCF 2.15.1, in SMD water unless another continuum is named, on B3LYP-D4's structures, which a learned potential proposed, and with B3LYP-D4's vibrations. Any CCSD(T) is Psi4 1.11's DLPNO, with MP2's correction to the basis limit and ωB97M-V's solvation. The separate reactants are the cluster alone, and the etchant with its waters, each at 1 mol/L but for water, which is pure. Every method's barrier is along the path whose top is the lowest found by ωB97M-V, though it may start from a minimum beside that path, and every method's highest free energy is on that same path, which needn't be the lowest by the other methods. These calculations missed their check against measurements. ωB97M-V's barriers are 13 kJ/mol (17%) off on average for molecules in water, and order 49 of 53 clearly different pairs rightly, but its differences are about as far off as the measured ones are large. Against films' etch rates it's 27 kJ/mol (30%) off for Si, Ge and their compounds, and 44 (54%) too low for metals' oxides. It orders only 24 of 35 clear pairs of films rightly, and wrongly makes nitride faster than silica in dilute HF, and Ge slower than Si in H₂O₂."], "members": [{"member": "Si(OH)₃–OSi(OH)₃", "ωB97M-V": 75.2, "PBE0-D3(BJ)": 76.8, "r²SCAN-D4": 68.7, "LC-ωPBE-D3(BJ)": 80.9, "ωB97M-V in C-PCM": 77.0}, {"member": "Si(OH)₂F–OSi(OH)₃", "ωB97M-V": 75.7, "PBE0-D3(BJ)": 77.8, "r²SCAN-D4": 69.8, "LC-ωPBE-D3(BJ)": 82.4, "ωB97M-V in C-PCM": 73.6}, {"member": "SiF₃–OSi(OH)₃", "ωB97M-V": 56.1, "PBE0-D3(BJ)": 59.6, "r²SCAN-D4": 44.9, "LC-ωPBE-D3(BJ)": 59.0, "ωB97M-V in C-PCM": 64.6}], "agreement": {"margin": 4.0, "all methods": {"on_each_member's_sign": {"agree": 3, "disagree": 0}, "on_each_pair's_order": {"agree": 2, "disagree": 0, "too_close_to_tell": 1}}, "PBE0-D3(BJ) against ωB97M-V": {"on_each_member's_sign": {"agree": 3, "disagree": 0}, "on_each_pair's_order": {"agree": 2, "disagree": 0, "too_close_to_tell": 1}, "mean_difference": 2.4, "mean_absolute_difference_as_percent_of_the_mean_size": 3.5, "mean_absolute_difference_in_changes_between_members_as_percent_of_their_mean_size": 9.7}, "r²SCAN-D4 against ωB97M-V": {"on_each_member's_sign": {"agree": 3, "disagree": 0}, "on_each_pair's_order": {"agree": 2, "disagree": 0, "too_close_to_tell": 1}, "mean_difference": -7.87, "mean_absolute_difference_as_percent_of_the_mean_size": 11.4, "mean_absolute_difference_in_changes_between_members_as_percent_of_their_mean_size": 27.0}, "LC-ωPBE-D3(BJ) against ωB97M-V": {"on_each_member's_sign": {"agree": 3, "disagree": 0}, "on_each_pair's_order": {"agree": 2, "disagree": 0, "too_close_to_tell": 1}, "mean_difference": 5.1, "mean_absolute_difference_as_percent_of_the_mean_size": 7.4, "mean_absolute_difference_in_changes_between_members_as_percent_of_their_mean_size": 19.4}, "ωB97M-V in C-PCM against ωB97M-V": {"on_each_member's_sign": {"agree": 3, "disagree": 0}, "on_each_pair's_order": {"agree": 2, "disagree": 0, "too_close_to_tell": 1}, "mean_difference": 2.73, "mean_absolute_difference_as_percent_of_the_mean_size": 6.0, "mean_absolute_difference_in_changes_between_members_as_percent_of_their_mean_size": 54.1}}}, {"quantity": "the free energy of the whole reaction with the neutral reagent, between separate molecules with no explicit water at 25 °C, in kJ/mol", "methods_and_checks": ["Each cluster is a free molecule, whose name gives the bond that breaks after a dash, or as atoms 1 and 2 of its SMILES, and one step's rate isn't a film's etch rate. The functionals' values are def2-TZVPD single points by PySCF 2.15.1, in SMD water unless another continuum is named, on B3LYP-D4's structures, which a learned potential proposed, and with B3LYP-D4's vibrations. Any CCSD(T) is Psi4 1.11's DLPNO, with MP2's correction to the basis limit and ωB97M-V's solvation. The separate reactants are the cluster alone, and the etchant with its waters, each at 1 mol/L but for water, which is pure.", "Against eight measured equilibria, ωB97M-V's net reactions are 28 kJ/mol (109%) too favourable for the four in which HF replaces a borate's OH, and 6 (47%) off on average for the rest."], "members": [{"member": "Si(OH)₃–OSi(OH)₃", "ωB97M-V": 23.8, "PBE0-D3(BJ)": 25.3, "r²SCAN-D4": 21.1, "LC-ωPBE-D3(BJ)": 28.0, "CCSD(T)": 24.5, "ωB97M-V in C-PCM": 23.8}, {"member": "Si(OH)₂F–OSi(OH)₃", "ωB97M-V": 32.0, "PBE0-D3(BJ)": 33.8, "r²SCAN-D4": 29.2, "LC-ωPBE-D3(BJ)": 36.5, "CCSD(T)": 33.0, "ωB97M-V in C-PCM": 32.4}, {"member": "SiF₃–OSi(OH)₃", "ωB97M-V": 40.4, "PBE0-D3(BJ)": 42.5, "r²SCAN-D4": 38.2, "LC-ωPBE-D3(BJ)": 45.6, "CCSD(T)": 41.3, "ωB97M-V in C-PCM": 40.9}], "agreement": {"margin": 4.0, "all methods": {"on_each_member's_sign": {"agree": 3, "disagree": 0}, "on_each_pair's_order": {"agree": 3, "disagree": 0}}, "PBE0-D3(BJ) against ωB97M-V": {"on_each_member's_sign": {"agree": 3, "disagree": 0}, "on_each_pair's_order": {"agree": 3, "disagree": 0}, "mean_difference": 1.8, "mean_absolute_difference_as_percent_of_the_mean_size": 5.6, "mean_absolute_difference_in_changes_between_members_as_percent_of_their_mean_size": 3.6}, "r²SCAN-D4 against ωB97M-V": {"on_each_member's_sign": {"agree": 3, "disagree": 0}, "on_each_pair's_order": {"agree": 3, "disagree": 0}, "mean_difference": -2.57, "mean_absolute_difference_as_percent_of_the_mean_size": 8.0, "mean_absolute_difference_in_changes_between_members_as_percent_of_their_mean_size": 3.6}, "LC-ωPBE-D3(BJ) against ωB97M-V": {"on_each_member's_sign": {"agree": 3, "disagree": 0}, "on_each_pair's_order": {"agree": 3, "disagree": 0}, "mean_difference": 4.63, "mean_absolute_difference_as_percent_of_the_mean_size": 14.4, "mean_absolute_difference_in_changes_between_members_as_percent_of_their_mean_size": 6.0}, "CCSD(T) against ωB97M-V": {"on_each_member's_sign": {"agree": 3, "disagree": 0}, "on_each_pair's_order": {"agree": 3, "disagree": 0}, "mean_difference": 0.867, "mean_absolute_difference_as_percent_of_the_mean_size": 2.7, "mean_absolute_difference_in_changes_between_members_as_percent_of_their_mean_size": 1.8}, "ωB97M-V in C-PCM against ωB97M-V": {"on_each_member's_sign": {"agree": 3, "disagree": 0}, "on_each_pair's_order": {"agree": 3, "disagree": 0}, "mean_difference": 0.3, "mean_absolute_difference_as_percent_of_the_mean_size": 0.9, "mean_absolute_difference_in_changes_between_members_as_percent_of_their_mean_size": 3.0}}}]}